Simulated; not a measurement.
{"formula": "BaS3", "space_group": "Aea2", "property": "spin–orbit splittings at the band edges", "method": {"name": "r²SCAN with spin–orbit coupling", "program": "dft", "known_error": "In our tests on 11 semiconductors with no atom heavier than tellurium, r²SCAN's split-off energies were typically 5% under the measured ones (in Carrier and Wei, arXiv:cond-mat/0403409), while its gaps are usually too narrow, and its spin splittings have had only one test against measurement (Sakano et al., arXiv:1205.3005)."}, "notes": ["The bands, and so the gap, were made self-consistent with spin–orbit coupling, with no atom moved.", "Coordinates of k are in the reciprocal axes of the conventional cell.", "The remaining notes are on the crystal's structure and ground state.", "The gap in r²SCAN+rVV10 is typically 20 to 30% too narrow, by our tests."], "values": {"r²SCAN_gap_without_the_coupling_eV": 1.36, "r²SCAN_gap_with_the_coupling_eV": 1.37, "valence_top_at": "zone-boundary point k = (0, 1, 0)", "conduction_bottom_at": "zone-boundary point k = (0, 1, 0)", "valence_spin_splitting_meV": 0, "valence_spin_splitting_coefficient_α_eV_Å": "under 0.05", "conduction_spin_splitting_meV": 0, "conduction_spin_splitting_coefficient_α_eV_Å": "under 0.05"}, "measured": ["Measured on BaS3 (P-421m): band gap 2.51 eV (nanostructure, diffuse reflectance)."], "structure": {"cell": {"a": 6.95, "b": 8.625, "c": 7.421}, "sites": [["Ba", "4a", 0, 0, 0], ["S", "4a", 0, 0, 0.4691], ["S", "8b", 0.1279, 0.1644, 0.6352]], "relaxed_in": "r²SCAN+rVV10", "starting_structure": "a calculated one from the Alexandria database"}, "ground_state": {"method": "r²SCAN+rVV10", "program": "dft", "energy_above_hull_meV_per_atom": 54, "magnetic_order": "none"}, "notes_on_the_results": {"notes": ["Without the coupling, neither edge is a threefold level that lies clear of the other bands, so no split-off energy is given.", "Spins at the valence edge: the band's two branches lie within 1 meV of each other. Near the zone-boundary point k = (0, 1, 0) they have no splitting that is linear in k, or one with a coefficient under 0.05 eV Å. The fit gives about 0.039, which is too small to be resolved here.", "Spins at the conduction edge: the band's two branches lie within 1 meV of each other. Near the zone-boundary point k = (0, 1, 0) they have no splitting that is linear in k, or one with a coefficient under 0.05 eV Å. The fit gives about 0.034, which is too small to be resolved here.", "The remaining notes are on the crystal's structure and ground state.", "The crystal lies 54 meV per atom above another structure of this formula, one from the Materials Project in space group P-42_1m."]}, "run_times": {"this_property": ["r²SCAN single point, 2 runs (8 atoms): 7 s (36 k-points) and 12 s (192 k-points) on 4 vCPUs (AMD EPYC).", "r²SCAN single point with band energies, 2 runs (8 atoms, 36 k-points): 5 s (bands at 4 k-points) and 16 s (bands at 66 k-points) on 4 vCPUs (AMD EPYC).", "r²SCAN+SOC single point with band energies (8 atoms, 36 k-points, with a search for the band edges over many further k-points): 17 s on 16 vCPUs (AMD EPYC).", "Together these used 7.2 vCPU-minutes."]}}